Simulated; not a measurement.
{"what": "The passage of one NH₃ molecule from the gas through graphene with a six-atom hole (one ring) whose 6 rim atoms are replaced by N.", "series": ["Gases through graphene with a six-atom hole (one ring) whose 6 rim atoms are replaced by N (the gas changes)", "NH₃ through openings in graphene (the opening changes)"], "method": "Plane-wave PAW DFT in VASP 6.6.1, with Gaussian smearing of 0.05 eV, and a correction of the energy for the cell's dipole. Structures, and every value that names no other method, are from r²SCAN+rVV10 on a shifted 2×2 k-mesh, at its own lattice constant. Structures, paths and vibrations are on quicker settings (450 eV, coarser grids and softer datasets), and the values under energies are single points at 500 eV. At each minimum and top the next lower total moment was tried too. So was the next higher, if the free guest and the empty sheet have that much, if moments were opposed, or if the gap for turning a spin was under 1.2 eV. Where a low-lying state had two or more unpaired electrons on separate atoms, one start with those opposed was tried as well. The values of HSE06+D3(BJ), rev-vdW-DF2, RPBE+D3(0) are single points at those structures, from r²SCAN+rVV10's lowest spin state and any of another total within 0.4 eV, and not their own minima or saddles. D3 is added by the library dftd3, with no three-body term. Each value under energies includes the change that r²SCAN+rVV10 gave on a shifted 4×4 k-mesh. The periodic cell is neutral, with one guest, and the sheet free-standing, with no substrate or field. Spin is collinear, with no spin–orbit coupling. Energies are static, with no zero-point or thermal terms, except where they say so.", "search": "The learned potential PET-MAD-S 1.6 proposed the structures. It relaxed the gas from 36 random places and turns within the sheet, each at a fixed height and within 3.0 Å of the defect's middle, and from ten above it. From 2 of the lowest of those in which the gas and the sheet stayed whole, it pulled the gas out to both sides, which gave 2 whole ways through. r²SCAN+rVV10 followed the lowest from end to end, by our own optimiser: each image was relaxed across the path, with a spring to its proposed place, and the saddles of any highest humps were then converged with no spring. A saddle's order was tested only in the gas's own vibrations. Minima were relaxed in r²SCAN+rVV10 with every atom free and the cell fixed. No way was tried on which the gas comes out in pieces or changes atoms with the sheet, and reactions weren't searched for, so a lower route or minimum may exist.", "lab_check": "This kind missed four of its five marks against measurements, in r²SCAN+rVV10, one of them only for want of two rates. The barriers out of bilayer silica's cage for Ar, Kr and Xe are 1% under, 11% over and 22% over those that we infer from release temperatures on Ru (Zhong et al., Adv. Funct. Mater. 29, 1806583), so their rise from Ar to Xe is 57% too steep. Ten wells on graphene are 19% deeper in all than values scaled from graphite's, and neon's twice as deep. Three wells' heights are within 4%. Of twelve measured limits on rates through perfect sheets, ten are met, and for two we have no rate. We found no measured barrier for a known vacancy, boundary or hole, so those are unchecked.", "known_errors": "The search can miss a lower path or minimum. Eight random cases were searched again, harder and from another seed: seven gave the same within 2 meV, and one a top 16% higher. In cells 1.8 times as large, three cases on graphene and h-BN had tops and wells within 7%. The other functionals are at the main one's lattice constant, so part of their spread is strain. In graphene and h-BN, RPBE gains about 0.8 eV for each Å by which the sheet's bonds lengthen in all, which can be most of a low barrier, and rev-vdW-DF2 a third of that. On the chalcogenides that turns the relaxations' noise into up to 0.01 eV, or all of helium's well. ", "definitions": "Energies count from the free, relaxed gas and the empty sheet, unless they say otherwise. The path runs from above the sheet to below it. A height is that of the gas's centre of mass over the sheet's middle plane, as that lies about the opening. A well is a minimum in which the gas is whole, and none of its atoms lies within 1.2 times their covalent radii's sum of one of the sheet's. A minimum that fails that test counts as bonded, but for a noble gas's. The energy that is simply called the well's is that of the lowest before the path's first hump, or where the faces are alike, of any deeper one after its last, whose mirror image would come first. One within the opening is any between the first and last humps, and can lie outside the sheet. The contacts are the shortest, and the tightest for the atoms' covalent radii, and needn't be whole shells. An element's widening is the mean move, away from the gas and within the sheet's plane, of its atom that is nearest to the gas and any up to 0.3 Å further. A tilt is the angle of the line from its N to the mean of its H from the upward normal.", "empty_sheet": {"cell": "C60N6", "lattice_constant_A": 2.456, "faces_are_alike": true, "widest_straight_channel_radius_to_the_nuclei_A": 2.84, "buckling_A": 0.0, "cell_moment_muB": 0, "about": "It was relaxed from the lowest form that an earlier search, in our DFT code, had found from starts near the plain cut. One whose atoms have hopped to other sites could be lower.", "largest_move_as_the_opening_relaxed_A": 0.07}, "free_gas": {"bonds_A": ["N–H 1.015", "N–H 1.015", "N–H 1.015"], "moment_muB": 0}, "outcome": "The search met a minimum in which the gas has broken, 0.02 eV over the free gas in r²SCAN+rVV10, which includes any change in the sheet's own form. The barrier to that wasn't calculated.", "energies": {"top_over_the_free_gas_eV": {"r²SCAN+rVV10": 0.01, "HSE06+D3(BJ)": 0.198, "rev-vdW-DF2": 0.013, "RPBE+D3(0)": 0.165}, "well_over_the_free_gas_eV": {"r²SCAN+rVV10": -0.41, "HSE06+D3(BJ)": -0.36, "rev-vdW-DF2": -0.37, "RPBE+D3(0)": -0.37}, "bonded_minimum_over_the_free_gas_eV": {"r²SCAN+rVV10": 0.02, "HSE06+D3(BJ)": 0.045, "rev-vdW-DF2": -0.044, "RPBE+D3(0)": 0.321}, "top_over_the_well_eV": {"r²SCAN+rVV10": 0.42, "HSE06+D3(BJ)": 0.56, "rev-vdW-DF2": 0.38, "RPBE+D3(0)": 0.53}}, "agreement": {"top_over_the_free_gas": "The 4 functionals span 0.19 eV (1880% of r²SCAN+rVV10's value), and agree on the sign.", "well_over_the_free_gas": "The 4 functionals span 0.050 eV (12% of r²SCAN+rVV10's value), and agree on the sign.", "note": "At the top the sheet's bonds are 0.09 Å shorter in all than when it is empty. By a fit across our cases, that alone raises RPBE+D3(0)'s value by about 0.1 eV, as the sheet isn't at its own lattice constant, so the spread here isn't that of the fully relaxed methods."}, "the_gas's_vibrations_per_cm": {"about": "Harmonic, with the sheet held still, and negative where imaginary. Those under about 100 are within the noise.", "free": [1038, 1662, 1664, 3454, 3580, 3582], "at_the_top": [271, 283, 291, 419, 604, 606, 1562, 1566, 3424, 3668, 3674], "along_the_path": -171}, "what_zero_point_energy_would_add_to_the_top_eV": 0.086, "rates": {"about": "Passages a second through one opening, from the gas at 1 bar, by harmonic transition-state theory with no tunnelling: the prefactor times exp(−top/kT). The prefactor has the ideal gas's free energy, and its vibrations and zero-point energy, free and at the top, with the sheet held still and soft or imaginary modes taken as at least 50 cm⁻¹. It counts one saddle, however many alike there are, and assumes that the opening is empty, so it's rough, by a factor of ten or more. A method whose rate would exceed that at which the gas arrives at the channel is left out.", "at_25_C": {"the_gas's_entropy_J_per_mol_K": 192, "log10_of_arrivals_per_s": 9.0, "log10_of_the_prefactor_per_s": 3.5, "log10_of_the_rate_per_s": {"r²SCAN+rVV10": 3.4, "HSE06+D3(BJ)": 0.2, "rev-vdW-DF2": 3.3, "RPBE+D3(0)": 0.7}, "spread_in_decades": 3.2}, "at_400_C": {"the_gas's_entropy_J_per_mol_K": 225, "log10_of_arrivals_per_s": 8.8, "log10_of_the_prefactor_per_s": 4.3, "log10_of_the_rate_per_s": {"r²SCAN+rVV10": 4.2, "HSE06+D3(BJ)": 2.8, "rev-vdW-DF2": 4.2, "RPBE+D3(0)": 3.1}, "spread_in_decades": 1.4}}, "well_before_the_top": {"height_A": 1.76, "from_the_axis_A": 0.12, "tilt_degrees": 157, "own_bonds_A": ["N–H 1.018", "N–H 1.020", "N–H 1.020"], "closest_contacts_A": ["H to N 2.31", "H to N 2.32", "H to N 2.66"], "bader_charge_e": -0.02, "largest_move_of_a_sheet_atom_A": 0.02, "cell_moment_muB": 0}, "bonded_minimum": {"height_A": 0.75, "from_the_axis_A": 1.48, "tilt_degrees": 88, "own_bonds_A": ["N–H 1.022", "N–H 1.033", "N–H 1.818"], "closest_contacts_A": ["N to N 1.42", "H to N 1.03"], "bader_charge_e": 0.72, "largest_move_of_a_sheet_atom_A": 0.21, "cell_moment_muB": 0}, "top_of_the_path": {"height_A": -0.03, "from_the_axis_A": 0.0, "tilt_degrees": 180, "own_bonds_A": ["N–H 1.003", "N–H 1.003", "N–H 1.003"], "closest_contacts_A": ["H to N 1.86", "H to N 1.86", "H to N 1.86"], "bader_charge_e": 0.18, "widening_A": {"N": 0.02}, "largest_move_of_a_sheet_atom_A": 0.03, "cell_moment_muB": 0, "energy_of_deforming_the_sheet_alone_eV": 0.02}, "path": {"about": "In r²SCAN+rVV10 on the quicker settings and the coarser mesh, with the smearing's entropy. Here energies count from the first image, in which the gas is already near the sheet, at about -0.14 eV from the free gas. The images include the saddles that were climbed. The others are only roughly relaxed, on springs, and can lie a few per cent over those. Of two humps that mirror each other only one was climbed.", "images_height_A": [3.58, 3.07, 2.56, 2.08, 1.7, 1.19, 0.65, -0.03, -0.53, -1.08, -1.59, -2.06, -2.56, -3.07, -3.58], "images_eV": [0.0, -0.07, -0.16, -0.24, -0.26, -0.17, 0.01, 0.16, 0.05, -0.14, -0.26, -0.23, -0.14, -0.05, 0.02], "images_tilt_degrees": [130, 129, 131, 140, 171, 178, 180, 180, 2, 0, 1, 8, 19, 19, 19], "saddles": [{"height_A": -0.03, "eV": 0.16}]}, "structures": {"about": "Cartesian positions in Å, from r²SCAN+rVV10, of the guest and then of 24 of the sheet's atoms about its way.", "cell": [[14.737, 0.0, 0.0], [-7.368, 12.762, 0.0], [0.0, 0.0, 14.0]], "empty": ["C -1.17 3.50 0.00", "N 0.00 2.84 0.00", "C -1.22 4.94 0.00", "C 2.45 -2.76 0.00", "N 2.46 -1.42 0.00", "N 2.46 1.42 0.00", "C 3.62 0.74 0.00", "C 1.17 3.50 0.00", "C 2.45 2.76 0.00", "C 3.62 -0.74 0.00", "C 4.89 -1.41 0.00", "C 4.89 1.41 0.00", "C -4.89 -1.41 0.00", "C -4.89 1.41 0.00", "C -3.62 0.74 0.00", "C -2.45 -2.76 0.00", "C -1.17 -3.50 0.00", "C -3.62 -0.74 0.00", "N -2.46 -1.42 0.00", "N -2.46 1.42 0.00", "C -3.67 3.53 0.00", "C -2.45 2.76 0.00", "N 0.00 -2.84 0.00", "C 1.17 -3.50 0.00"], "well_before_the_top": ["N 0.14 0.06 1.83", "H -0.75 -0.43 1.79", "H -0.03 0.89 1.26", "H 0.74 -0.49 1.21", "C -1.17 3.51 0.00", "N 0.00 2.84 0.00", "C -1.22 4.94 0.00", "C 2.45 -2.76 -0.01", "N 2.46 -1.42 -0.01", "N 2.46 1.42 -0.02", "C 3.62 0.74 -0.01", "C 1.17 3.51 0.00", "C 2.45 2.76 -0.01", "C 3.62 -0.74 -0.01", "C 4.89 -1.41 -0.01", "C 4.89 1.41 0.00", "C -4.89 -1.41 0.00", "C -4.89 1.41 0.01", "C -3.62 0.74 0.00", "C -2.45 -2.76 0.00", "C -1.17 -3.50 0.00", "C -3.62 -0.74 0.00", "N -2.46 -1.42 0.00", "N -2.46 1.42 0.00", "C -3.67 3.53 0.00", "C -2.45 2.76 0.00", "N 0.00 -2.84 -0.01", "C 1.17 -3.51 -0.01"], "bonded_minimum": ["N -1.35 0.74 0.77", "H -1.39 0.87 1.78", "H -0.50 1.22 0.42", "H -1.62 -0.94 0.14", "C -1.17 3.55 0.05", "N 0.01 2.88 0.00", "C -1.22 4.97 0.02", "C 2.44 -2.75 -0.01", "N 2.45 -1.42 0.00", "N 2.45 1.43 -0.01", "C 3.61 0.74 0.00", "C 1.18 3.52 -0.02", "C 2.46 2.77 -0.02", "C 3.61 -0.73 0.00", "C 4.88 -1.40 -0.01", "C 4.88 1.41 -0.01", "C -4.90 -1.41 0.01", "C -4.88 1.40 0.06", "C -3.65 0.69 0.11", "C -2.44 -2.84 -0.03", "C -1.18 -3.54 -0.03", "C -3.65 -0.72 0.04", "N -2.49 -1.48 -0.02", "N -2.46 1.44 0.21", "C -3.65 3.54 0.05", "C -2.42 2.83 0.10", "N -0.01 -2.85 -0.01", "C 1.15 -3.50 -0.01"], "top_of_the_path": ["N 0.00 0.00 -0.03", "H 0.87 -0.50 -0.08", "H -0.87 -0.50 -0.07", "H 0.00 1.00 -0.08", "C -1.17 3.51 -0.01", "N 0.00 2.86 -0.02", "C -1.22 4.94 0.00", "C 2.46 -2.77 -0.01", "N 2.48 -1.43 -0.01", "N 2.47 1.42 -0.01", "C 3.62 0.74 -0.01", "C 1.17 3.51 -0.01", "C 2.46 2.77 -0.01", "C 3.63 -0.74 -0.01", "C 4.89 -1.41 0.00", "C 4.89 1.41 0.00", "C -4.89 -1.41 0.00", "C -4.89 1.41 0.00", "C -3.62 0.74 0.00", "C -2.46 -2.77 0.00", "C -1.17 -3.51 0.00", "C -3.63 -0.74 0.00", "N -2.48 -1.43 -0.01", "N -2.47 1.42 -0.01", "C -3.67 3.53 0.00", "C -2.46 2.77 -0.01", "N 0.00 -2.85 -0.01", "C 1.17 -3.51 -0.01"]}, "run_times": ["r²SCAN+rVV10 relaxations of the perfect sheet's unit in VASP, at eight lattice constants (2 atoms): 292 s on 8 vCPUs (AMD EPYC).", "r²SCAN+rVV10 relaxation in VASP, with any trials of other spin states, 6 runs (66 to 70 atoms): 354 to 8,341 s each on 16 vCPUs (AMD EPYC, Intel Xeon).", "r²SCAN+rVV10 relaxation in VASP, with any trials of other spin states (4 atoms): 164 s on 8 vCPUs (AMD EPYC).", "a search for resting places and paths, by the learned potential PET-MAD-S 1.6 (70 atoms): 393 s on 8 vCPUs (Intel Xeon).", "r²SCAN+rVV10 relaxation of one image across its path, in VASP, 15 runs (70 atoms): 297 to 4,314 s each on 16 vCPUs (AMD EPYC, Intel Xeon).", "r²SCAN+rVV10 search for a saddle in VASP, with the guest's vibrations and any trials of other spin states there (70 atoms): 19,056 s on 16 vCPUs (AMD EPYC).", "single points in VASP, with any trials of other spin states, by r²SCAN+rVV10, rev-vdW-DF2, RPBE+D3(0), 4 runs (66 to 70 atoms): 1,938 to 7,858 s each on 16 vCPUs (AMD EPYC, Intel Xeon).", "single points in VASP, with any trials of other spin states, by r²SCAN+rVV10, HSE06+D3(BJ), 4 runs (66 to 70 atoms): 1,543 to 6,589 s each on 32 vCPUs (AMD EPYC, Intel Xeon).", "single points in VASP, with any trials of other spin states, by r²SCAN+rVV10 (66 atoms): 307 s on 16 vCPUs (AMD EPYC).", "the guest's vibrations by finite differences, in r²SCAN+rVV10, in VASP (4 atoms): 1,007 s on 8 vCPUs (AMD EPYC).", "single points in VASP, with any trials of other spin states, by r²SCAN+rVV10, rev-vdW-DF2, RPBE+D3(0) (4 atoms): 171 s on 8 vCPUs (AMD EPYC).", "single points in VASP, with any trials of other spin states, by r²SCAN+rVV10, HSE06+D3(BJ) (4 atoms): 160 s on 8 vCPUs (AMD EPYC).", "single points in VASP, with any trials of other spin states, by r²SCAN+rVV10 (4 atoms): 69 s on 8 vCPUs (AMD EPYC)."]}